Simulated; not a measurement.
{"film": "amorphous In–Zn oxide (In:Zn = 1:5)", "defect": "an oxygen vacancy", "method": "Plane-wave PAW DFT in VASP 6.6.1, with the potentials In_d, Ga_d_GW, Zn, O and H, at 450 eV, in a periodic amorphous cell of about 72 metal atoms, made self-consistent at the one k-point (¼, ¼, ¼). Each run begins with a rough one in PBEsol, which in a charged cell gives a BRMIX warning, as it starts from neutral atoms. Every run is a single point at a structure that r²SCAN relaxed in our DFT code, in a cell that a learned potential had quenched. A defect's structure is a minimum from a search about one site. It needn't be the lowest there, nor its charge the stable one. The cell has one defect for about 100 O, and a uniform background cancels any charge. Its O are matched to the perfect film's by the least movement, which also names any vacant site, and a distance from the defect is from the nearest of that site and its H. The O K edge is the absorption of X-rays by one O's 1s electron, in the dipole approximation, as the mean of three polarisations. The cell is made self-consistent, without spin, with a whole 1s electron or half of one taken from that O and from the cell, in the meta-GGA r²SCAN or LAK. With that density held, the empty levels are found at four special k-points. A line's energy is its level, plus the cost in total energy of the whole hole in the same functional, plus one constant for each method, which puts crystalline ZnO's highest peak at 537.6 eV, the median of seven published spectra, which span 1.1 eV. Lines are Gaussians, 1 eV wide at half height, and there are no vibrations or excitations of a second electron. Everything is for 528 to 548 eV. The edge is where the cross-section first reaches 0.25 Mb, the mean energy is weighted by it, and a peak is a maximum that stands out by 3% of the highest. An initial-state shift is the depth of r²SCAN's 1s level with no hole, less the mean in the perfect cell. For that, the levels of the half of the atoms that lie furthest from the defect are aligned with the perfect cell's. The O is the hydroxyl's, or at a vacancy the one within 4 Å whose level the vacancy changes most, up or down. It's compared with the O at the same site of the perfect film. A film's spectrum would be the mean over all its O. In, Ga and Zn count as bonded to O within 2.65, 2.35 and 2.5 Å, and to H within 2.45, 2.2 and 2.25, and H to O within 1.3.", "film's_making": "The film is modelled by 6 cubic, periodic and stoichiometric cells of 150 atoms, with no surface and no hydrogen of their own. A learned potential cooled each from a melt, at 30 K/ps from 1,900 to 700 K, at no pressure. Most compositions were cooled more slowly, but those like this one then tend to crystallise. 2 more of this film's cells were dropped for beginning to crystallise. r²SCAN relaxed the cells to zero pressure, though a cube keeps a shear stress of about 1 GPa, and aged them: it put a vacancy (neutral, and +2) or a proton at each O, or a hydride beside each metal atom, relaxed, undid that and relaxed again, and kept any form that was over 0.04 eV lower with no O–O or metal–metal bond. A wider search can still find lower ones. A sputtered or ALD film isn't made so, and its structure may differ.", "known_errors": "At three sites in r²SCAN with a whole hole, a 3×3×3 mesh in place of the four k-points changed the cross-section by 1% on average, and moved the edge and peaks by at most 0.1 eV, though a faint peak can come or go. No larger cell was tried, and no second code has repeated a spectrum.", "lab_check": "Six measured peaks of crystalline β-Ga₂O₃, In₂O₃ and Mg(OH)₂ were compared with our nearest ones. On the scale that we had fixed beforehand, from the highest peaks of ZnO and MgO, r²SCAN's with a whole hole were 1.0 eV off on average, or 30% of the peaks' spacing, which misses our bar of 15%. That matched different peaks of MgO, so after seeing the spectra we set the scale here on ZnO alone. On it the miss is 0.5 eV (15%) with a whole hole in either functional, which is no fresh test. Half a hole does as well on the oxides, but gives no separate first peak in the hydroxide. The heights weren't checked, and we found no measured spectrum of a film like these or of a defect.", "series": "O K edges: oxygen vacancies in amorphous In–Zn oxide (In:Zn = 1:5)", "cell": {"name": "cell 6, site 120", "atoms_with_no_defect": "In12 Zn60 O78", "side_Å": 12.22, "film's_density_g/cm³": 5.92}, "charge": "0", "metals_about_the_vacant_site_in_the_perfect_film": "Zn4", "atoms_within_4_Å_of_the_defect_or_described_below,_by_their_numbers_in_this_cell,_xyz_in_Å": "the vacant site: 0.00 0.00 0.00; Zn 38: 1.57 0.14 -0.23; Zn 42: -0.77 1.59 -0.22; Zn 41: 0.09 0.16 1.80; Zn 53: -0.59 -0.22 -2.08; O 87: -2.09 -0.83 -0.93; O 90: 1.54 -0.02 -2.21; Zn 65: -1.95 -1.64 0.89; O 133: 2.16 1.69 0.84; O 117: 1.65 -1.08 2.31; O 80: -0.85 1.76 -2.33; O 111: -1.68 -0.45 2.50; O 84: 2.69 -1.59 -0.37; O 101: -0.51 -2.95 1.23; O 121: -2.63 1.85 0.45; In 4: 1.57 -2.78 0.90; O 135: 0.24 1.70 3.03; O 77: -0.42 3.59 0.06; Zn 19: 1.56 3.46 0.46; Zn 56: -2.89 1.08 2.27; Zn 24: 2.56 -1.82 -2.36; Zn 40: 2.47 1.77 -2.55", "about_this_form": ["In r²SCAN this form's highest filled level lies over the conduction edge or within 0.3 eV of it, so in a larger cell the band may take its electrons."], "O": "atom 121", "is": "the most changed O within 4 Å", "neighbours_(and_how_many_O_each_metal_has)": "Zn at 2.00 Å (4 O), Zn at 2.00 Å (3 O), Zn at 2.14 Å (4 O), In at 2.22 Å (6 O)", "from_the_defect_Å": 3.25, "in_the_perfect_film": "Zn at 1.96 Å (4 O), Zn at 1.97 Å (4 O), In at 2.18 Å (6 O), Zn at 2.35 Å (5 O)", "moved_from_there_Å": 0.1, "initial-state_shift_in_r²SCAN_eV": -0.05, "of_which_the_change_from_the_perfect_film_eV": 0.26, "absorption_in_the_perfect_film": {"cross-section_in_Mb_at_every_0.5_eV_from_528_eV": {"r²SCAN, whole hole": "0.00 0.00 0.00 0.00 0.01 0.04 0.11 0.24 0.41 0.65 0.87 0.92 0.91 0.83 0.69 0.57 0.59 0.78 0.96 0.89 0.74 0.72 0.68 0.56 0.46 0.39 0.39 0.44 0.48 0.52 0.52 0.48 0.42 0.40 0.37 0.31 0.27 0.25 0.25 0.25 0.24", "r²SCAN, half a hole": "0.00 0.00 0.00 0.01 0.04 0.10 0.19 0.30 0.47 0.69 0.83 0.93 0.97 0.87 0.70 0.63 0.74 0.95 1.06 0.99 0.96 0.96 0.86 0.72 0.57 0.50 0.53 0.55 0.60 0.65 0.63 0.57 0.53 0.50 0.42 0.35 0.31 0.30 0.29 0.28 0.27", "LAK, whole hole": "0.00 0.00 0.00 0.00 0.01 0.04 0.13 0.26 0.43 0.65 0.84 0.90 0.90 0.81 0.67 0.55 0.57 0.76 0.93 0.86 0.72 0.69 0.66 0.54 0.44 0.38 0.37 0.42 0.47 0.50 0.51 0.47 0.41 0.39 0.36 0.31 0.26 0.25 0.25 0.24 0.24"}, "peaks_in_eV_(and_Mb)": {"r²SCAN, whole hole": "533.6 (0.92), 537.1 (0.97), 542.8 (0.53)", "r²SCAN, half a hole": "533.9 (0.97), 537.0 (1.06), 542.6 (0.65)", "LAK, whole hole": "533.7 (0.91), 537.1 (0.93), 542.9 (0.51)"}, "edge_eV": {"r²SCAN, whole hole": 531.52, "r²SCAN, half a hole": 531.28, "LAK, whole hole": 531.46}, "mean_energy_eV": {"r²SCAN, whole hole": 538.28, "r²SCAN, half a hole": 538.42, "LAK, whole hole": 538.24}}, "absorption_with_the_defect": {"cross-section_in_Mb_at_every_0.5_eV_from_528_eV": {"r²SCAN, whole hole": "0.00 0.00 0.00 0.00 0.01 0.04 0.11 0.27 0.45 0.64 0.84 0.89 0.88 0.86 0.73 0.58 0.55 0.67 0.83 0.82 0.72 0.68 0.66 0.59 0.52 0.46 0.48 0.54 0.55 0.54 0.54 0.55 0.51 0.42 0.34 0.29 0.25 0.25 0.25 0.25 0.25", "r²SCAN, half a hole": "0.00 0.00 0.00 0.02 0.05 0.11 0.22 0.36 0.51 0.72 0.86 0.93 0.98 0.91 0.73 0.65 0.70 0.86 0.94 0.90 0.88 0.86 0.79 0.70 0.62 0.60 0.65 0.68 0.68 0.66 0.67 0.69 0.62 0.50 0.39 0.33 0.31 0.30 0.29 0.28 0.29", "LAK, whole hole": "0.00 0.00 0.00 0.00 0.01 0.05 0.13 0.29 0.46 0.64 0.82 0.87 0.88 0.84 0.70 0.54 0.53 0.65 0.80 0.79 0.70 0.66 0.64 0.57 0.51 0.45 0.46 0.51 0.53 0.52 0.52 0.53 0.50 0.41 0.34 0.29 0.25 0.24 0.24 0.25 0.24"}, "peaks_in_eV_(and_Mb)": {"r²SCAN, whole hole": "533.4 (0.89), 537.2 (0.85), 541.9 (0.55)", "r²SCAN, half a hole": "534.0 (0.98), 537.0 (0.94), 543.4 (0.69)", "LAK, whole hole": "533.9 (0.88), 537.2 (0.81), 541.9 (0.53)"}, "edge_eV": {"r²SCAN, whole hole": 531.45, "r²SCAN, half a hole": 531.1, "LAK, whole hole": 531.38}, "mean_energy_eV": {"r²SCAN, whole hole": 538.39, "r²SCAN, half a hole": 538.48, "LAK, whole hole": 538.36}}, "change_from_the_perfect_film_eV": {"edge": {"r²SCAN, whole hole": -0.07, "r²SCAN, half a hole": -0.18, "LAK, whole hole": -0.08}, "mean energy": {"r²SCAN, whole hole": 0.11, "r²SCAN, half a hole": 0.05, "LAK, whole hole": 0.11}}, "run_times": ["r²SCAN ground state, with core levels and field gradients, in VASP, 2 runs (149 to 150 atoms): 363 to 516 s each on 16 vCPUs (AMD EPYC, Intel Xeon).", "r²SCAN single point with a core hole, and its absorption at that density, in VASP, 2 runs (149 to 150 atoms): 1,505 to 1,938 s each on 16 vCPUs (AMD EPYC).", "r²SCAN single point with half a core hole, and its absorption at that density, in VASP, 2 runs (149 to 150 atoms): 906 to 913 s each on 16 vCPUs (AMD EPYC).", "LAK single point with a core hole, and its absorption at that density, in VASP, 2 runs (149 to 150 atoms): 1,899 to 2,112 s each on 16 vCPUs (AMD EPYC).", "LAK ground state, with core levels and field gradients, in VASP, 2 runs (149 to 150 atoms): 394 to 479 s each on 16 vCPUs (AMD EPYC)."]}